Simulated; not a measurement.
{"formula": "GaPO4", "space_group": "P3_121", "property": "electronic permittivity and Born charges", "method": {"name": "HSE06 perturbation theory, with the ions held, on the structure from r²SCAN", "program": "dft", "known_error": "In our tests of HSE06 on 19 crystals without moments, the electronic permittivity was typically 2% from the measured one, and at worst 35% too low."}, "notes": ["The indices and the reflectance, at normal incidence, hold well below the gap and above the vibrations, and the polarisability is by Clausius and Mossotti's relation. A single permittivity is a mean over directions, and the single index and the reflectance follow from the mean electronic permittivity. The principal indices are listed lowest first, and the birefringence is their spread.", "Tensors have x along a and y in the plane of a and b, and a Born tensor is that of the atom at its site's listed position, with a row for each direction of the field. An element's sites are numbered in the structure's order.", "The structure's stability wasn't tested in HSE06.", "The remaining notes are on the crystal's structure and ground state.", "The gap in r²SCAN is typically 20 to 30% too narrow, by our tests."], "structure": {"cell": {"a": 4.904, "c": 11.082}, "sites": [["Ga", "3a", 0.4561, 0, "1/3"], ["P", "3b", 0.4559, 0, "5/6"], ["O", "6c", 0.0886, 0.6808, 0.2746], ["O", "6c", 0.1343, 0.7259, 0.7951]], "relaxed_in": "r²SCAN", "starting_structure": "a measured one from the Crystallography Open Database"}, "values": {"electronic_permittivity": 2.53, "refractive_index": 1.59, "principal_refractive_indices": [1.583, 1.583, 1.603], "birefringence": 0.02, "reflectance_below_the_gap": 0.052, "electronic_polarisability_Å3_per_formula_unit": 6.2, "electronic_permittivity_tensor": [[2.51, 0, 0], [0, 2.51, 0], [0, 0, 2.57]], "born_charges_e": [{"site": "Ga", "mean": 3.01, "tensor": [[2.64, 0, 0], [0, 3.28, -0.33], [0, 0.28, 3.12]]}, {"site": "P", "mean": 3.66, "tensor": [[3.35, 0, 0], [0, 3.86, -0.67], [0, 0.56, 3.79]]}, {"site": "O1", "mean": -1.66, "tensor": [[-1.19, -0.42, -0.32], [-0.25, -1.91, -0.84], [-0.08, -0.79, -1.87]]}, {"site": "O2", "mean": -1.68, "tensor": [[-1.36, -0.59, -0.28], [-0.64, -2.1, -0.58], [-0.3, -0.74, -1.58]]}]}, "measured": ["Measured: electronic permittivity 2.57 (optical).", "Measured: refractive index 1.603 (quartz type, at 589 nm)."], "ground_state": {"method": "r²SCAN", "program": "dft", "energy_above_hull_meV_per_atom": 0, "magnetic_order": "none"}, "run_times": {"this_property": ["HSE06 single point (18 atoms, 18 k-points): 23 s on 16 vCPUs (AMD EPYC).", "HSE06 DFPT permittivity and Born charges with their ground state (18 atoms, 18 k-points): 2.6 min on 16 vCPUs (AMD EPYC).", "Together these used 48 vCPU-minutes."]}}